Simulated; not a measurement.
{"material": "amorphous SiO₂/largely crystalline HfO₂ with an oxide layer of 50% Gd and 50% Sm, at 3.6×10¹⁴ cations/cm²", "family": "thinner and thicker dipole layers between amorphous silica and largely crystalline hafnia", "design": {"dopant": "Sm", "codopant": "Gd", "share": 50, "cations": 4}, "added_cations_1e14_per_cm2": {"Gd": 1.81, "Sm": 1.81}, "method": "Learned potentials made this structure. NEP89 quenched the two films, and PET-MAD relaxed them, and then, with every mass set to 25 u, melted the middle of the stack at 5000 K, held it at 3200 K for 4.5 ps, cooled it to 1400 K in 9 ps and then to 100 K, and relaxed it. r²SCAN in VASP at 420 eV (PAW, Γ point, dipole correction) then relaxed it for up to 12 steps, towards 0.12 eV/Å. Atoms tagged 0 stayed where the potentials put them, and those tagged 2 moved as one body. A threshold shift is the vacuum step of a blank, which is the same stack with a layer of HfO₂, less this stack's. The learned potential is poor for open 4f shells, so it melted Y in place of Gd, and only the DFT relaxation tells the two apart. There Gd is trivalent, with its 4f electrons held in the core, so their levels are left out of the gap. The learned potential is poor for open 4f shells, so it melted Y in place of Sm, and only the DFT relaxation tells the two apart. There Sm is trivalent, with its 4f electrons held in the core, so their levels are left out of the gap. Our DFT code has no PAW file of Eu, Gd or Yb with 4f in the core, so VASP calculated these cells. The undoped ones are our DFT code's. The blank's layer has as many cations as this one. What HSE06 adds to the blank is taken from a blank with eight. No cell was tested for whether bonds still join the silica to the hafnia.", "check_against_measurements": "At this dose the method failed its check. With La, Al and Y, mean shifts from the blank were 0.165 V off, where predicting no shift gives 0.166, though the three came out in the measured order. From the stack with no layer, which wasn't the check's zero, they were 0.05 V off. The measured values were interpolated or scaled from other doses, and the other elements and quantities are unchecked at this one. Measured with Gd alone, in other stacks: about −0.35 V from a cap of unknown dose, though +0.11 V without the gate's silicon overlayer (Caraveo-Frescas et al., Applied Physics Letters, 2012). No measured shift was compared for Sm.", "limits": "There is no silicon channel, gate metal or fixed charge, and the layer was put at the interface by hand. The potentials have no explicit long-range electrostatics. PET-MAD's energies favour large dipoles more than r²SCAN's do, so it probably exaggerates differences between layers. The slab's free faces can set its gap. The melt's height is fixed by an assumed volume for each oxide, which the added thickness mostly repeats.", "note": "This is one small glass. Its step scatters from glass to glass by 0.6 to 1.2 V, depending on the layer, so only the mean of many is a prediction. A state's shares are of its weight inside VASP's PAW spheres, and another division would give other shares.", "caution": "Some of these results are doubtful; see the notes after them.", "zero_of_the_shifts": "The blank only adds HfO₂ to HfO₂, which should shift nothing, yet its vacuum step lies 0.21 ± 0.05 V from that of the stack with no layer, for an unknown cause. So the zero of these shifts is unsure by about that much, and those from the blank were mostly more negative than the measured ones.", "threshold_shift_of_all_cells_V": {"mean": -0.301, "standard_error": 0.076, "cells": 128, "mean_from_the_stack_with_no_layer": -0.088}, "r2SCAN": {"vacuum_step_hafnia_less_silica_eV": -0.886, "slab_gap_eV": 4.251, "highest_filled_state_shares": {"O": 0.92, "Si": 0.0, "Hf": 0.07, "Gd": 0.0, "Sm": 0.01}, "lowest_empty_state_shares": {"O": 0.15, "Si": 0.0, "Hf": 0.78, "Gd": 0.01, "Sm": 0.06}, "threshold_shift_V": -0.384, "largest_force_left_eV_per_angstrom": 0.218, "dopants": {"Gd": {"effective_coordination_number": 5.3, "oxygen_bond_angstrom": 2.31, "share_of_its_oxygens_on_Si": 0.08, "share_of_its_oxygens_on_Hf": 0.92}, "Sm": {"effective_coordination_number": 5.28, "oxygen_bond_angstrom": 2.356, "share_of_its_oxygens_on_Si": 0.17, "share_of_its_oxygens_on_Hf": 0.92}}, "Si_O_Si_bridges": 46, "oxygens_on_one_Si": 4, "O_O_bonds": 0}, "structure_from_the_learned_potentials": {"cell_angstrom": [10.5, 10.5, 28.0], "elements": "O O Si Si O O O O O Si O O O Si Si Si O O Si O Si O O Si O Si O Si O O O O O O O Si Si O Si O Si Si Si O O O Si Si O Si O O O O Si O O Si O O O O O O Si O O O O O Si O Hf O O O O Hf Hf Hf O O O O O Hf O Hf O Hf O O O O Hf Hf O O Hf O O O Hf Hf Hf O O O O Hf O O Hf O O Hf Hf O O O O O O O O Hf O Hf O O O O Hf O O O Hf Hf O Hf O O Hf O Gd O Sm Gd O O O O Sm O", "tags": "0101110001010011111010110011101101100000001000010100000110111011010100112212122211112121211122221212111212221122211211221221111211121221222112121111111111", "positions_angstrom": [[4.548, 9.423, 6.297], [9.827, 3.49, 9.371], [1.286, 8.733, 8.906], [0.647, 2.609, 9.735], [9.974, 3.377, 17.466], [3.611, 0.912, 10.82], [8.358, 1.677, 8.467], [8.595, 7.397, 7.76], [8.01, 4.345, 7.572], [4.496, 6.57, 10.271], [7.079, 8.586, 5.807], [0.58, 1.614, 11.0], [4.397, 6.359, 8.684], [4.321, 5.8, 7.187], [5.604, 8.79, 11.983], [3.388, 0.45, 12.395], [8.89, 8.754, 9.91], [10.41, 5.383, 12.296], [9.1, 6.165, 11.794], [0.946, 1.65, 8.449], [9.371, 7.386, 9.17], [2.76, 8.645, 8.218], [5.915, 1.455, 9.703], [1.086, 5.056, 13.384], [8.089, 6.135, 5.581], [7.242, 4.876, 6.227], [7.047, 9.458, 11.611], [4.362, 1.98, 9.842], [4.613, 9.855, 12.705], [6.336, 0.711, 5.325], [4.763, 8.12, 10.737], [3.142, 5.887, 10.846], [6.229, 2.314, 7.364], [6.059, 7.54, 13.001], [2.295, 4.246, 12.603], [0.662, 1.818, 6.838], [0.393, 9.435, 6.231], [3.767, 2.085, 8.299], [6.037, 2.273, 5.767], [2.039, 2.406, 6.262], [8.977, 3.139, 8.036], [6.831, 1.205, 8.365], [0.701, 0.048, 11.418], [0.237, 0.528, 5.932], [6.647, 10.227, 7.744], [4.456, 2.57, 5.626], [3.451, 2.866, 6.881], [8.63, 9.07, 11.477], [1.895, 8.942, 5.789], [2.864, 4.296, 11.063], [9.952, 2.892, 6.753], [6.951, 3.549, 5.255], [3.434, 4.455, 7.163], [9.718, 8.455, 5.638], [8.378, 7.651, 6.173], [4.184, 3.405, 10.658], [1.748, 3.743, 10.039], [3.227, 8.516, 6.644], [7.743, 9.893, 14.614], [9.012, 7.721, 12.321], [1.878, 10.306, 12.496], [3.613, 6.975, 6.317], [5.538, 5.112, 13.685], [5.715, 5.788, 11.004], [6.135, 9.835, 6.246], [8.966, 6.175, 10.174], [0.512, 7.299, 9.082], [7.795, 5.516, 12.454], [0.296, 9.447, 7.844], [5.799, 5.492, 6.621], [6.243, 5.919, 12.526], [1.225, 9.581, 10.237], [1.442, 0.084, 21.215], [5.277, 8.838, 20.736], [3.944, 7.503, 18.143], [0.073, 0.088, 22.688], [3.88, 4.166, 15.734], [9.279, 1.833, 22.316], [1.441, 7.084, 21.214], [9.279, 8.832, 22.318], [1.22, 7.15, 19.151], [8.106, 1.353, 16.118], [1.508, 6.429, 14.118], [1.668, 5.608, 17.045], [5.322, 7.087, 22.694], [3.74, 5.375, 17.312], [8.134, 0.083, 22.744], [6.02, 3.963, 15.243], [2.554, 1.834, 20.932], [0.394, 5.217, 18.55], [1.436, 0.044, 19.101], [0.598, 3.957, 14.516], [0.074, 7.086, 22.689], [8.133, 3.584, 22.742], [4.026, 8.832, 22.319], [6.69, 7.084, 21.22], [5.579, 2.101, 14.784], [0.026, 5.34, 20.731], [2.339, 8.776, 18.48], [7.802, 1.834, 20.932], [7.872, 3.721, 14.379], [9.058, 5.947, 18.227], [9.245, 4.18, 15.597], [1.441, 3.584, 21.215], [7.141, 5.379, 18.3], [8.133, 7.083, 22.745], [5.322, 0.086, 22.693], [7.802, 5.335, 20.931], [9.692, 10.2, 11.921], [4.238, 1.912, 18.604], [7.804, 8.833, 20.932], [5.322, 3.586, 22.694], [4.026, 5.333, 22.32], [9.284, 6.205, 15.375], [9.594, 0.43, 18.016], [4.027, 1.832, 22.321], [0.477, 7.433, 15.491], [6.831, 7.349, 19.036], [0.027, 8.838, 20.732], [5.276, 5.338, 20.737], [0.584, 1.287, 15.976], [0.073, 3.585, 22.687], [2.881, 3.585, 22.742], [8.953, 8.622, 16.772], [5.758, 1.557, 17.435], [9.581, 10.405, 15.84], [6.887, 3.634, 19.204], [6.691, 0.083, 21.221], [7.033, 10.28, 19.062], [4.135, 3.921, 18.531], [1.319, 3.501, 19.14], [2.882, 0.083, 22.743], [0.781, 1.741, 18.028], [0.026, 1.839, 20.73], [2.555, 8.834, 20.928], [5.757, 5.796, 16.791], [9.278, 5.334, 22.317], [6.69, 3.584, 21.22], [5.275, 1.839, 20.736], [6.388, 0.56, 15.62], [4.003, 10.198, 18.622], [2.88, 7.084, 22.742], [5.501, 8.876, 18.421], [2.554, 5.334, 20.93], [7.868, 1.959, 18.221], [3.34, 1.579, 13.502], [2.434, 2.571, 15.11], [7.529, 7.902, 15.248], [2.71, 1.896, 17.319], [7.519, 4.02, 16.799], [5.99, 9.144, 16.477], [10.348, 9.005, 14.596], [8.957, 8.941, 18.898], [1.451, 8.63, 16.779]]}, "structure_after_r2SCAN": {"cell_angstrom": [10.5, 10.5, 28.0], "elements": "O O Si Si O O O O O Si O O O Si Si Si O O Si O Si O O Si O Si O Si O O O O O O O Si Si O Si O Si Si Si O O O Si Si O Si O O O O Si O O Si O O O O O O Si O O O O O Si O Hf O O O O Hf Hf Hf O O O O O Hf O Hf O Hf O O O O Hf Hf O O Hf O O O Hf Hf Hf O O O O Hf O O Hf O O Hf Hf O O O O O O O O Hf O Hf O O O O Hf O O O Hf Hf O Hf O O Hf O Gd O Sm Gd O O O O Sm O", "tags": "0101110001010011111010110011101101100000001000010100000110111011010100112212122211112121211122221212111212221122211211221221111211121221222112121111111111", "positions_angstrom": [[4.548, 9.423, 6.297], [9.822, 3.476, 9.378], [1.286, 8.733, 8.906], [0.64, 2.592, 9.741], [10.239, 3.031, 17.348], [3.653, 0.806, 10.758], [8.358, 1.677, 8.467], [8.595, 7.397, 7.76], [8.01, 4.345, 7.572], [4.535, 6.491, 10.27], [7.079, 8.586, 5.807], [0.58, 1.588, 11.003], [4.397, 6.359, 8.684], [4.321, 5.8, 7.187], [5.66, 8.662, 11.992], [3.482, 0.368, 12.34], [8.916, 8.718, 9.943], [10.461, 5.227, 12.194], [9.162, 6.057, 11.739], [0.946, 1.65, 8.449], [9.373, 7.365, 9.169], [2.76, 8.645, 8.218], [5.935, 1.434, 9.7], [1.111, 4.866, 13.296], [8.089, 6.135, 5.581], [7.242, 4.876, 6.227], [7.103, 9.336, 11.661], [4.378, 1.921, 9.823], [4.649, 9.721, 12.682], [6.336, 0.711, 5.325], [4.844, 8.025, 10.724], [3.176, 5.818, 10.838], [6.229, 2.314, 7.364], [6.076, 7.371, 12.976], [2.347, 4.092, 12.541], [0.662, 1.818, 6.838], [0.393, 9.435, 6.231], [3.767, 2.085, 8.299], [6.037, 2.273, 5.767], [2.039, 2.406, 6.262], [8.977, 3.139, 8.036], [6.831, 1.205, 8.365], [0.732, 0.026, 11.44], [0.237, 0.528, 5.932], [6.647, 10.227, 7.744], [4.456, 2.57, 5.626], [3.451, 2.866, 6.881], [8.693, 8.986, 11.53], [1.895, 8.942, 5.789], [2.896, 4.223, 11.016], [9.952, 2.892, 6.753], [6.951, 3.549, 5.255], [3.434, 4.455, 7.163], [9.718, 8.455, 5.638], [8.378, 7.651, 6.173], [4.212, 3.34, 10.626], [1.765, 3.709, 9.993], [3.227, 8.516, 6.644], [7.893, 9.501, 14.519], [9.114, 7.604, 12.308], [1.938, 10.321, 12.494], [3.613, 6.975, 6.317], [5.676, 4.91, 13.668], [5.744, 5.653, 10.966], [6.135, 9.835, 6.246], [8.971, 6.118, 10.127], [0.512, 7.299, 9.082], [7.855, 5.432, 12.414], [0.296, 9.447, 7.844], [5.799, 5.492, 6.621], [6.287, 5.756, 12.484], [1.242, 9.566, 10.246], [1.706, -0.377, 21.085], [5.541, 8.378, 20.606], [4.196, 7.071, 18.082], [0.338, -0.373, 22.558], [4.212, 3.819, 15.701], [9.544, 1.373, 22.185], [1.706, 6.624, 21.084], [9.544, 8.372, 22.188], [1.467, 6.703, 19.031], [8.272, 1.006, 15.988], [1.556, 6.199, 14.06], [2.045, 5.014, 17.028], [5.586, 6.626, 22.564], [4.06, 4.969, 17.302], [8.398, -0.377, 22.614], [6.256, 3.623, 15.109], [2.818, 1.373, 20.802], [0.676, 4.724, 18.425], [1.657, -0.411, 18.983], [0.647, 3.721, 14.384], [0.339, 6.626, 22.559], [8.398, 3.124, 22.612], [4.291, 8.372, 22.189], [6.955, 6.624, 21.09], [5.867, 1.762, 14.642], [0.291, 4.879, 20.601], [2.587, 8.33, 18.39], [8.066, 1.374, 20.802], [8.075, 3.508, 14.225], [9.345, 5.562, 18.069], [9.396, 3.91, 15.514], [1.706, 3.124, 21.084], [7.434, 4.96, 18.193], [8.398, 6.623, 22.615], [5.587, -0.375, 22.563], [8.067, 4.874, 20.801], [9.74, 10.136, 11.968], [4.436, 1.45, 18.516], [8.069, 8.373, 20.802], [5.587, 3.125, 22.564], [4.29, 4.873, 22.19], [9.41, 5.902, 15.228], [9.82, -0.02, 17.837], [4.291, 1.372, 22.191], [0.523, 7.286, 15.367], [7.106, 6.912, 18.917], [0.292, 8.378, 20.602], [5.54, 4.878, 20.607], [0.745, 0.967, 15.879], [0.338, 3.125, 22.557], [3.146, 3.124, 22.612], [9.266, 8.199, 16.48], [5.938, 1.102, 17.322], [9.742, 10.106, 15.685], [7.173, 3.224, 19.094], [6.956, -0.378, 21.091], [7.258, 9.833, 18.958], [4.421, 3.449, 18.451], [1.558, 3.016, 19.045], [3.146, -0.377, 22.613], [0.988, 1.3, 17.919], [0.291, 1.378, 20.6], [2.82, 8.374, 20.798], [6.068, 5.473, 16.716], [9.542, 4.873, 22.186], [6.955, 3.124, 21.09], [5.54, 1.379, 20.606], [6.563, 0.2, 15.501], [4.236, 9.745, 18.55], [3.145, 6.623, 22.612], [5.74, 8.453, 18.344], [2.818, 4.874, 20.8], [8.052, 1.474, 18.146], [3.56, 1.537, 13.39], [2.544, 2.407, 15.06], [7.556, 7.458, 15.127], [2.912, 1.446, 17.255], [7.706, 3.61, 16.681], [6.194, 8.765, 16.412], [10.682, 8.886, 14.424], [9.282, 8.353, 18.719], [1.667, 8.178, 16.714]]}, "notes_on_the_results": {"known_limit": "Where our DFT code holds a lanthanide's 4f shell in the core, it uses pslibrary's PAW files with an added f projector. That projector was set by agreement with VASP, so a repeat in VASP isn't wholly independent. "}, "run_times": ["melt and quench of 2 cells with the learned potential PET-MAD, 64 runs (154 atoms): 2,703 to 4,880 s each on 4 vCPUs (AMD EPYC).", "r²SCAN relaxation in VASP, 128 runs (154 atoms): 825 to 3,685 s each on 16 vCPUs (AMD EPYC, Intel Xeon).", "HSE06 single point in VASP, 4 runs (154 atoms): 1,452 to 1,565 s each on 16 vCPUs (AMD EPYC)."]}